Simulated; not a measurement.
{"film": "amorphous In–Ga oxide (In:Ga = 1:2)", "defect": "one added H", "series": "Added H atoms in amorphous In–Ga oxide (In:Ga = 1:2), from site to site", "method": "Plane-wave PAW DFT in our DFT code, at the one k-point (¼, ¼, ¼) and at the film's own fixed lattice. r²SCAN found the structures, with the middle of a smooth cutoff at 330 eV in the searches and then at 540 eV. HSE06, DD-PBE0 and HISS are single points at those structures, at 510 eV. DD-PBE0 has 1/ε∞ = 0.284 of exact exchange, by the film's calculated ε∞, and HISS is a double range-separated hybrid. An even number of electrons was relaxed without spin, and then tested for a lower magnetic state in r²SCAN, but in the hybrids only at saddles with a narrow gap. \"HSE06, relaxed\" is no single point, but has each structure converged again in HSE06. At each charge DFT relaxed starting structures about the site, and for a full shell that stayed there a learned potential proposed more. The lowest form at the site was taken, which needn't be the lowest in the cell. Where hops were searched, it then settled, step by step, into any lower minimum that it reaches with its electrons kept, either over less than 0.2 eV or, if that minimum is no hop away, by a way no higher than its lowest hop. Values are for the settled form unless they say otherwise. H was searched throughout one sphere, of radius 3.5 Å about an O, so its forms lie at different places. At +1 it's a hydroxyl. At −1 it was searched as H⁻ on metal, and separately as a hydroxyl beside two electrons that metals trap within 4.2 Å of the H, and a level takes the lower of those in each method unless it says otherwise. That second search mostly began by drawing two metals together as the O between them made way. It had no learned potential, hops or settling, so how fast its form arises is unknown, and charge 0 wasn't started from it. A hop moves an O or H by over 1.5 Å to another site, or changes what an H is bonded to. It keeps any trapped electrons at every minimum and saddle on its way, and in r²SCAN has a barrier back of at least 0.15 eV. Its barrier is r²SCAN's highest saddle over the start, with no zero-point energy or correction for images. Where it has several, those within 0.1 eV of that one were tested too, and some lower ones, as where its prefactor is large. Its rate adds the waiting time over any of them that lengthens the wait by a quarter or more in some method. An untested one may still be the slowest. A rate is along that one way, and counts no time in any minimum but the start. A hop's end may fall further. A single hop may be undone, so these aren't the activation energies of diffusion. Climbing-image nudged elastic bands (NEBs) ran towards the likeliest neighbouring minima. A saddle was sought at each hump, and any that converged was relaxed down both sides, until saddles, or NEBs with no hump, joined the two ends, or a few rounds had run. The lowest hops found are given, with each sort of end in turn. Rates are from harmonic transition-state theory with quantum modes and no thermal expansion, times Skodje and Truhlar's tunnelling factor for a parabolic barrier. A prefactor is one saddle's rate divided by exp(−barrier/kT), so it includes the zero-point energy, which the barrier leaves out. Every method's rate has r²SCAN's prefactor, in which any other mode within 15 cm⁻¹ of zero counts as 15. The modes are the whole cell's, at the lower cutoff. Structures and charges are r²SCAN's. In, Ga and Zn count as bonded to O within 2.65, 2.35 and 2.5 Å, and to H within 2.45, 2.2 and 2.25. A bond to O is broken or made if it passes that by 0.15 Å on both sides. Coordinates are in Å from the O, the vacant site, the H or the middle of two H.", "film's_making": "The film is modelled by 8 cubic, periodic and stoichiometric cells of 180 atoms, with no surface and no hydrogen of their own. A learned potential cooled each from a melt, at 10 K/ps from 1,900 to 700 K, at no pressure. r²SCAN relaxed the cells to zero pressure, though a cube keeps a shear stress of about 1 GPa, and aged them: it put a vacancy (neutral, and +2) or a proton at each O, or a hydride beside each metal atom, relaxed, undid that and relaxed again, and kept any form that was over 0.04 eV lower with no O–O or metal–metal bond. A wider search can still find lower ones. A sputtered or ALD film isn't made so, and its structure may differ.", "known_errors": "At 34 sites r²SCAN's search was repeated with twice the effort and another seed. Of their 50 lowest barriers, 37 stayed within 0.05 eV. The rest moved by a median of 24%, and three several-fold, mostly as the defect began in another form. At the full cutoff and with opposite finite differences, 12 hops' r²SCAN prefactors moved by 0.08 of a decade (root mean square; 20%), but the harmonic approximation itself wasn't tested. Converged again in cells eight times as large, in r²SCAN at the lower cutoff, 61 barriers moved by 0.10 eV (root mean square; 12% of their mean), and most where the defect rearranges the film widely. Nine more had saddles whose filled level lay over r²SCAN's conduction edge or within 0.3 eV of it, and at least four of those ionised. Even with their electrons kept at the defect, the nine fell by 25% on average (17% in HSE06 at those structures), and two by over 75%. At the same structures, 31 r²SCAN barriers differed in VASP by 0.05 eV (root mean square; 6%). Against the RPA at the same structures, 36 barriers of defects with H were on average 12% lower in r²SCAN, and 7 to 8% in HSE06 and DD-PBE0, while HISS's scattered by 12%. For 24 of bare vacancies, the root mean square difference was 5% in HSE06 and DD-PBE0, 10% in r²SCAN and 14% in HISS. ", "lab_check": "We found no measurement of single hops in a film, or of H⁻'s, so only H⁺'s long-range diffusion was tested. For H⁺ in crystalline In₂O₃, HSE06's diffusivity at 450 °C was 6 times the measured one, within our bar of 30 times, but its activation energy was 44% (0.21 eV) too high, which misses our bar of 25%. In amorphous InGaZnO₄, HSE06's diffusivity (a geometric mean of eight cells) was off from four measured ones by a factor of 12 (from the logarithms' root mean square), within the bar of 30, being about 12 times too low at 100 °C and 19 times too high at 400. Its activation energy was 54% (0.44 eV) over the slope through those four, which misses the bar of 25%, and the other methods' were 46 to 68% over. The search was widened after the first comparison, in which HSE06 had a factor of 14 and 61%. The four are from one study, by way of a later paper's figure, of films rich in H whose ratio we took to be 1:1:1, and don't lie on one line: deuterium's slope up to 200 °C is 0.89 eV, and H's from 300 °C is 1.29. In crystalline ZnO, where we set no bar as measured slopes disagree, HSE06's diffusivity at 300 °C was about 85 times two measured ones, which traps may lower. Models of films' anneals and transistors' drift that were built on like calculations have missed their tests against measurements.", "cell": {"atoms": "In24 Ga48 O108", "side_Å": 13.11, "film's_density_g/cm³": 5.82}, "site": "cell 7, site 105, an O that was chosen at random, apart from its cell's others", "charges": [{"charge": "+1", "start": {"hydrogen_is": "a hydroxyl", "hydrogen": [{"nearest_O_Å": 0.979, "next_O_Å": 2.14, "between_those_O_Å": 3.05, "nearest_O's_metals": "Ga at 1.90 Å (4 O), Ga at 1.94 Å (4 O)", "Bader_charge_e": 0.62}]}, "search": "13 relaxations at neighbouring places, 30 NEBs and 39 saddles, after pooling with another search in this cell", "hops": [{"hop": "the proton moves to another O", "saddles_on_the_way": 2, "H_moves_Å": [3.52], "film's_change": {"furthest_move": "O by 0.83 Å", "move_over_0.5_Å": "2 O", "bonds_broken": "2 In–O", "bonds_made": "1 In–O"}, "saddle": {"its_unstable_mode_moves_most": "H", "hydrogen": [{"nearest_O_Å": 1.206, "next_O_Å": 1.28, "between_those_O_Å": 2.48, "nearest_O's_metals": "Ga at 1.87 Å (4 O), Ga at 1.87 Å (4 O)", "Bader_charge_e": 0.63}], "atoms_within_3.5_Å_of_the_moving_H_xyz": "H 0.00 0.00 0.00; O 0.60 1.04 0.11; O -0.54 -1.16 -0.08; Ga 2.39 0.55 0.36; Ga -0.61 2.41 -0.27; O -2.05 1.35 -0.64; Ga 0.77 -2.36 1.03; O 2.01 -0.83 1.62; In -2.03 -1.91 1.32; O 1.08 -1.35 -2.57; In -2.39 -0.14 -2.00; In -0.38 -2.74 -1.68; O -0.37 -2.07 2.56; O -2.74 -0.02 1.99; O 1.75 -2.85 -0.62; O 3.31 -0.14 -1.08", "imaginary_wavenumber_cm⁻¹": 924}, "end": {"hydrogen_is": "a hydroxyl", "hydrogen": [{"nearest_O_Å": 0.994, "next_O_Å": 1.84, "between_those_O_Å": 2.81, "nearest_O's_metals": "Ga at 2.11 Å (6 O), In at 2.24 Å (5 O), In at 2.27 Å (7 O)", "Bader_charge_e": 0.64}]}, "end_over_the_start_eV": {"r²SCAN": 0.09, "HSE06": 0.1, "DD-PBE0": 0.09, "HISS": 0.05, "HSE06, relaxed": 0.1}, "barrier_eV": {"r²SCAN": 0.31, "HSE06": 0.35, "DD-PBE0": 0.36, "HISS": 0.39, "HSE06, relaxed": 0.35}, "barrier's_range_across_methods": {"eV": 0.07, "percent_of_their_mean": 20}, "zero-point_change_eV": -0.11, "other_saddles_that_slow_it": [{"over_r²SCAN's_highest_eV": {"r²SCAN": -0.01, "HSE06": -0.04, "DD-PBE0": -0.06, "HISS": -0.08}, "imaginary_wavenumber_cm⁻¹": 341, "zero-point_change_eV": -0.01, "prefactor_THz": {"100 °C": 6.9, "250 °C": 7.3, "400 °C": 7.6}}], "rates": {"100 °C": {"prefactor_THz": 180.0, "log10_of_the_rate_per_second": {"r²SCAN": 8.7, "HSE06": 8.6, "DD-PBE0": 8.6, "HISS": 8.6, "HSE06, relaxed": 8.5}, "range_in_decades": 0.2, "H's_rate_over_D's": 1.5}, "250 °C": {"prefactor_THz": 50.0, "log10_of_the_rate_per_second": {"r²SCAN": 9.9, "HSE06": 9.8, "DD-PBE0": 9.7, "HISS": 9.7, "HSE06, relaxed": 9.7}, "range_in_decades": 0.2, "H's_rate_over_D's": 1.6}, "400 °C": {"prefactor_THz": 26.0, "log10_of_the_rate_per_second": {"r²SCAN": 10.5, "HSE06": 10.4, "DD-PBE0": 10.3, "HISS": 10.3, "HSE06, relaxed": 10.3}, "range_in_decades": 0.2, "H's_rate_over_D's": 1.6}}, "notes": ["Its rates, and H's over D's (in r²SCAN), count the other saddle given too, while the barrier and the prefactor beside them are those of r²SCAN's highest alone. A height over it is from single points at both saddles, as the search left them, with spin tested only at a narrow gap. Relaxed HSE06 takes HSE06's."]}, {"hop": "the proton moves to another O", "saddles_on_the_way": 1, "H_moves_Å": [1.24], "film's_change": {"furthest_move": "Ga by 0.20 Å"}, "saddle": {"its_unstable_mode_moves_most": "H", "hydrogen": [{"nearest_O_Å": 1.215, "next_O_Å": 1.28, "between_those_O_Å": 2.48, "nearest_O's_metals": "Ga at 1.96 Å (4 O), Ga at 1.97 Å (5 O), In at 2.34 Å (6 O)", "Bader_charge_e": 0.63}], "atoms_within_3.5_Å_of_the_moving_H_xyz": "H 0.00 0.00 0.00; O -0.10 0.70 0.99; O -0.15 -0.84 -0.96; Ga -0.64 -0.66 2.31; Ga -1.63 -0.41 -1.98; O 1.25 -1.48 1.75; Ga 1.13 -2.20 -1.25; In -2.17 1.76 0.78; O -2.46 1.06 -1.17; Ga 2.67 -0.39 1.16; Ga 1.10 1.89 1.99; O 2.65 -1.36 -0.63; O -2.37 0.06 2.06; O 3.10 1.13 0.15; O 2.04 1.78 -2.11; O 1.19 3.17 0.77", "imaginary_wavenumber_cm⁻¹": 1049}, "end": {"hydrogen_is": "a hydroxyl", "hydrogen": [{"nearest_O_Å": 0.981, "next_O_Å": 2.16, "between_those_O_Å": 3.01, "nearest_O's_metals": "Ga at 1.99 Å (4 O), Ga at 2.05 Å (5 O), In at 2.34 Å (6 O)", "Bader_charge_e": 0.62}]}, "end_over_the_start_eV": {"r²SCAN": 0.16, "HSE06": 0.16, "DD-PBE0": 0.16, "HISS": 0.14, "HSE06, relaxed": 0.16}, "barrier_eV": {"r²SCAN": 0.4, "HSE06": 0.42, "DD-PBE0": 0.44, "HISS": 0.48, "HSE06, relaxed": 0.42}, "barrier's_range_across_methods": {"eV": 0.08, "percent_of_their_mean": 19}, "zero-point_change_eV": -0.13, "rates": {"100 °C": {"prefactor_THz": 330.0, "log10_of_the_rate_per_second": {"r²SCAN": 9.1, "HSE06": 8.9, "DD-PBE0": 8.6, "HISS": 8.0, "HSE06, relaxed": 8.9}, "range_in_decades": 1.1, "H's_rate_over_D's": 5.2}, "250 °C": {"prefactor_THz": 82.0, "log10_of_the_rate_per_second": {"r²SCAN": 10.0, "HSE06": 9.9, "DD-PBE0": 9.7, "HISS": 9.2, "HSE06, relaxed": 9.9}, "range_in_decades": 0.8, "H's_rate_over_D's": 3.2}, "400 °C": {"prefactor_THz": 41.0, "log10_of_the_rate_per_second": {"r²SCAN": 10.6, "HSE06": 10.5, "DD-PBE0": 10.3, "HISS": 10.0, "HSE06, relaxed": 10.5}, "range_in_decades": 0.6, "H's_rate_over_D's": 2.5}}}, {"hop": "the proton moves to another O", "saddles_on_the_way": 2, "at_the_highest": "H turns on its O", "H_moves_Å": [3.36], "film's_change": {"furthest_move": "Ga by 0.44 Å", "bonds_broken": "1 Ga–O"}, "saddle": {"its_unstable_mode_moves_most": "H", "hydrogen": [{"nearest_O_Å": 0.967, "next_O_Å": 2.0, "between_those_O_Å": 2.86, "nearest_O's_metals": "Ga at 1.94 Å (4 O), Ga at 1.95 Å (5 O)", "Bader_charge_e": 0.58}], "atoms_within_3.5_Å_of_the_moving_H_xyz": "H 0.00 0.00 0.00; O 0.61 -0.69 -0.30; O -1.22 1.50 -0.51; Ga -2.04 0.25 0.67; Ga 2.01 0.54 -0.89; O -0.82 0.54 2.05; O 1.57 1.72 0.68; Ga -0.38 -2.36 -0.41; O -1.82 -1.60 0.50; Ga 0.08 2.66 0.14; Ga 0.37 -0.72 2.74; O 1.83 -0.51 -2.65; O 2.03 -1.44 2.21; O -1.04 -0.37 -3.23; O 3.35 -0.71 -0.33", "imaginary_wavenumber_cm⁻¹": 546}, "end": {"hydrogen_is": "a hydroxyl", "hydrogen": [{"nearest_O_Å": 0.977, "next_O_Å": 1.88, "between_those_O_Å": 2.83, "nearest_O's_metals": "Ga at 1.95 Å (5 O), Ga at 1.96 Å (4 O)", "Bader_charge_e": 0.59}]}, "end_over_the_start_eV": {"r²SCAN": 0.67, "HSE06": 0.68, "DD-PBE0": 0.68, "HISS": 0.66, "HSE06, relaxed": 0.68}, "barrier_eV": {"r²SCAN": 0.87, "HSE06": 0.89, "DD-PBE0": 0.89, "HISS": 0.89, "HSE06, relaxed": 0.88}, "barrier's_range_across_methods": {"eV": 0.02, "percent_of_their_mean": 3}, "zero-point_change_eV": -0.01, "rates": {"100 °C": {"prefactor_THz": 9.3, "log10_of_the_rate_per_second": {"r²SCAN": 1.3, "HSE06": 1.0, "DD-PBE0": 1.0, "HISS": 0.9, "HSE06, relaxed": 1.1}, "range_in_decades": 0.3, "H's_rate_over_D's": 1.4}, "250 °C": {"prefactor_THz": 9.4, "log10_of_the_rate_per_second": {"r²SCAN": 4.6, "HSE06": 4.4, "DD-PBE0": 4.4, "HISS": 4.4, "HSE06, relaxed": 4.5}, "range_in_decades": 0.2, "H's_rate_over_D's": 1.4}, "400 °C": {"prefactor_THz": 9.7, "log10_of_the_rate_per_second": {"r²SCAN": 6.5, "HSE06": 6.3, "DD-PBE0": 6.3, "HISS": 6.3, "HSE06, relaxed": 6.4}, "range_in_decades": 0.2, "H's_rate_over_D's": 1.4}}}, {"hop": "the proton moves to another O", "saddles_on_the_way": 2, "H_moves_Å": [3.51], "film's_change": {"furthest_move": "O by 0.39 Å", "bonds_broken": "1 Ga–O", "bonds_made": "1 Ga–O"}, "saddle": {"its_unstable_mode_moves_most": "H", "hydrogen": [{"nearest_O_Å": 1.212, "next_O_Å": 1.31, "between_those_O_Å": 2.34, "nearest_O's_metals": "Ga at 1.91 Å (4 O), Ga at 2.01 Å (4 O), In at 2.16 Å (5 O)", "Bader_charge_e": 0.62}], "atoms_within_3.5_Å_of_the_moving_H_xyz": "H 0.00 0.00 0.00; O -1.07 0.37 -0.43; O 1.15 0.57 0.26; Ga 0.02 1.92 -0.30; O -0.35 -2.28 -0.28; In -1.66 -1.07 -1.92; Ga 2.85 -0.14 0.37; Ga -2.84 0.22 0.53; O -2.26 -0.77 1.99; O 2.40 -1.55 1.57; O 0.54 2.75 -1.82; O -0.73 3.30 0.65; In -1.71 -2.69 1.29", "imaginary_wavenumber_cm⁻¹": 1281}, "end": {"hydrogen_is": "a hydroxyl", "hydrogen": [{"nearest_O_Å": 0.988, "next_O_Å": 1.85, "between_those_O_Å": 2.61, "nearest_O's_metals": "Ga at 1.92 Å (4 O), Ga at 2.19 Å (5 O), In at 2.26 Å (5 O)", "Bader_charge_e": 0.62}]}, "end_over_the_start_eV": {"r²SCAN": 0.51, "HSE06": 0.53, "DD-PBE0": 0.53, "HISS": 0.54, "HSE06, relaxed": 0.52}, "barrier_eV": {"r²SCAN": 1.07, "HSE06": 1.13, "DD-PBE0": 1.16, "HISS": 1.28, "HSE06, relaxed": 1.13}, "barrier's_range_across_methods": {"eV": 0.21, "percent_of_their_mean": 18}, "zero-point_change_eV": -0.13, "rates": {"100 °C": {"prefactor_THz": 1600.0, "log10_of_the_rate_per_second": {"r²SCAN": 0.7, "HSE06": 0.0, "DD-PBE0": -0.5, "HISS": -2.2, "HSE06, relaxed": -0.1}, "range_in_decades": 2.9, "H's_rate_over_D's": 7.3}, "250 °C": {"prefactor_THz": 270.0, "log10_of_the_rate_per_second": {"r²SCAN": 4.1, "HSE06": 3.6, "DD-PBE0": 3.2, "HISS": 2.1, "HSE06, relaxed": 3.5}, "range_in_decades": 2.0, "H's_rate_over_D's": 3.5}, "400 °C": {"prefactor_THz": 120.0, "log10_of_the_rate_per_second": {"r²SCAN": 6.1, "HSE06": 5.7, "DD-PBE0": 5.4, "HISS": 4.5, "HSE06, relaxed": 5.6}, "range_in_decades": 1.6, "H's_rate_over_D's": 2.6}}}]}, {"charge": "−1", "start": {"hydrogen_is": "H on metal", "hydrogen": [{"nearest_O_Å": 2.631, "its_metals": "Ga at 1.55 Å (3 O)", "Bader_charge_e": -0.4}]}, "search": "22 relaxations at neighbouring places, 19 NEBs and 23 saddles", "ionising": "It can give electrons to the conduction band, as it becomes a hydroxyl. In r²SCAN the lowest such way found has its top 1.54 eV over the start. That is only an upper bound, and has no rate, since the band lies well over its true edge at this k-point.", "hops": [{"hop": "H moves among the metals", "saddles_on_the_way": 3, "H_moves_Å": [2.43], "film's_change": {"furthest_move": "O by 1.36 Å", "move_over_0.5_Å": "7 O and 1 Ga", "bonds_broken": "3 In–O and 2 Ga–O", "bonds_made": "2 In–O and 4 Ga–O"}, "saddle": {"its_unstable_mode_moves_most": "H", "hydrogen": [{"nearest_O_Å": 2.361, "its_metals": "In at 1.80 Å (5 O), Ga at 2.16 Å (4 O)", "Bader_charge_e": -0.36}], "atoms_within_3.5_Å_of_the_moving_H_xyz": "H 0.00 0.00 0.00; In -1.26 0.93 0.87; Ga -0.63 -1.28 -1.62; O -1.84 0.45 -1.41; O 1.66 -0.58 1.74; O 0.70 -2.33 -1.05; O -1.19 -0.66 2.40; O -0.09 -0.34 -3.13; Ga 0.42 -1.46 2.77; Ga -0.77 1.41 -2.83; O -0.92 3.09 0.45; O 2.26 2.20 1.35; O 2.94 0.85 -1.57", "imaginary_wavenumber_cm⁻¹": 152}, "end": {"hydrogen_is": "H on metal", "hydrogen": [{"nearest_O_Å": 2.538, "its_metals": "In at 1.74 Å (5 O)", "Bader_charge_e": -0.34}]}, "end_over_the_start_eV": {"r²SCAN": 0.27, "HSE06": 0.13, "DD-PBE0": 0.09, "HISS": 0.11, "HSE06, relaxed": 0.14}, "barrier_eV": {"r²SCAN": 0.49, "HSE06": 0.38, "DD-PBE0": 0.37, "HISS": 0.44, "HSE06, relaxed": 0.41}, "barrier's_range_across_methods": {"eV": 0.12, "percent_of_their_mean": 30}, "zero-point_change_eV": 0.0, "rates": {"100 °C": {"prefactor_THz": 0.92, "log10_of_the_rate_per_second": {"r²SCAN": 5.3, "HSE06": 6.8, "DD-PBE0": 7.0, "HISS": 6.0, "HSE06, relaxed": 6.5}, "range_in_decades": 1.7, "H's_rate_over_D's": 1.4}, "250 °C": {"prefactor_THz": 0.85, "log10_of_the_rate_per_second": {"r²SCAN": 7.2, "HSE06": 8.3, "DD-PBE0": 8.4, "HISS": 7.7, "HSE06, relaxed": 8.0}, "range_in_decades": 1.2, "H's_rate_over_D's": 1.3}, "400 °C": {"prefactor_THz": 0.81, "log10_of_the_rate_per_second": {"r²SCAN": 8.2, "HSE06": 9.1, "DD-PBE0": 9.2, "HISS": 8.6, "HSE06, relaxed": 8.9}, "range_in_decades": 0.9, "H's_rate_over_D's": 1.2}}}, {"hop": "H moves among the metals", "saddles_on_the_way": 2, "at_the_highest": "a rearrangement on the way", "H_moves_Å": [1.84], "film's_change": {"furthest_move": "O by 1.44 Å", "move_over_0.5_Å": "8 O", "bonds_broken": "2 In–O and 3 Ga–O", "bonds_made": "2 In–O and 4 Ga–O"}, "saddle": {"its_unstable_mode_moves_most": "H", "hydrogen": [{"nearest_O_Å": 2.462, "its_metals": "Ga at 1.75 Å (4 O)", "Bader_charge_e": -0.48}], "atoms_within_3.5_Å_of_the_moving_H_xyz": "H 0.00 0.00 0.00; Ga 0.10 0.47 1.68; Ga -0.51 0.59 -2.14; O 0.78 2.12 0.97; O 0.08 -1.41 2.14; O -1.63 1.20 1.75; O 1.01 -0.28 -2.51; Ga 1.53 -2.10 1.24; O -1.44 2.16 -1.44; Ga 2.29 -1.26 -1.78; In -1.18 2.91 0.52; O 1.72 -2.63 -0.56; O 2.70 -0.68 1.60; O -1.94 -0.50 -2.56; O -2.90 -1.80 -0.01", "imaginary_wavenumber_cm⁻¹": 140}, "end": {"hydrogen_is": "H on metal", "hydrogen": [{"nearest_O_Å": 2.293, "its_metals": "Ga at 1.73 Å (4 O), Ga at 1.89 Å (4 O)", "Bader_charge_e": -0.48}]}, "end_over_the_start_eV": {"r²SCAN": 0.71, "HSE06": 0.64, "DD-PBE0": 0.63, "HISS": 0.7, "HSE06, relaxed": 0.66}, "barrier_eV": {"r²SCAN": 0.88, "HSE06": 0.87, "DD-PBE0": 0.88, "HISS": 1.02, "HSE06, relaxed": 0.89}, "barrier's_range_across_methods": {"eV": 0.15, "percent_of_their_mean": 17}, "zero-point_change_eV": -0.05, "rates": {"100 °C": {"prefactor_THz": 3.7, "log10_of_the_rate_per_second": {"r²SCAN": 0.7, "HSE06": 0.9, "DD-PBE0": 0.7, "HISS": -1.2, "HSE06, relaxed": 0.6}, "range_in_decades": 2.1, "H's_rate_over_D's": 1.5}, "250 °C": {"prefactor_THz": 2.7, "log10_of_the_rate_per_second": {"r²SCAN": 4.0, "HSE06": 4.1, "DD-PBE0": 3.9, "HISS": 2.6, "HSE06, relaxed": 3.9}, "range_in_decades": 1.5, "H's_rate_over_D's": 1.3}, "400 °C": {"prefactor_THz": 2.3, "log10_of_the_rate_per_second": {"r²SCAN": 5.8, "HSE06": 5.9, "DD-PBE0": 5.7, "HISS": 4.7, "HSE06, relaxed": 5.7}, "range_in_decades": 1.2, "H's_rate_over_D's": 1.2}}}]}], "note_on_the_runs": "A run of rough relaxations has up to four, with the time of all and the steps of the longest.", "run_times": ["rough r²SCAN relaxations of a search, in our DFT code, 10 runs (181 atoms): 96 to 2,437 s each on 4 vCPUs (AMD EPYC, Intel Xeon).", "rough r²SCAN bands, with their saddles and descents, in our DFT code, 49 runs (181 atoms): 224 to 7,962 s each on 4 vCPUs (AMD EPYC, Intel Xeon).", "a rough r²SCAN saddle and its descents, in our DFT code (181 atoms): 436 s on 4 vCPUs (AMD EPYC).", "r²SCAN saddle search and single point, in our DFT code, 7 runs (181 atoms): 226 to 808 s each on 8 vCPUs (AMD EPYC, AMD EPYC 9755, Intel Xeon).", "single points in HSE06, DD-PBE0, HISS, with the search for lower states, in our DFT code, 12 runs (181 atoms): 40 to 54 s each on one H100.", "HSE06 saddle search and single point, in our DFT code, 6 runs (181 atoms): 27 to 38 s each on one H100.", "r²SCAN relaxation and single point, in our DFT code, 6 runs (181 atoms): 163 to 535 s each on 8 vCPUs (AMD EPYC, Intel Xeon).", "HSE06 relaxation and single point, in our DFT code, 6 runs (181 atoms): 24 to 31 s each on one H100.", "the whole cell's rough r²SCAN force constants, by finite differences, in our DFT code, 9 runs (181 atoms): 209 to 283 s each on one H100.", "single points in r²SCAN, HSE06, DD-PBE0, HISS, with the search for lower states, in our DFT code, 2 runs (181 atoms): 52 to 58 s each on one H100."]}